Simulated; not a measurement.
{"property": "migration barrier of a dopant or an impurity", "host": "Y3Al5O12", "host_structure": "garnet", "guest": "Br", "defect": "interstitial Br", "charge": -1, "unpaired_electrons": 0, "choice_of_charge": "A rough first look in r²SCAN tried the charges +1 and −1. This one was taken as the lowest of those over part of the gap. It needn't be the stable one at a given Fermi level.", "definition": "The highest point of the lowest path that was found on which the guest can travel without end in at least one direction, counted from the defect's lowest form (a form is a relaxed local minimum), at a fixed charge and spin. As for diffusion in equilibrium, the path needn't pass through that form, though a guest that starts there has to get out of it first. The guest may take a host atom's site while that atom stays beside it (within 3.3 Å for the lowest form, unless the path has a lower one, and about 4.7 Å on the way, or 0.3 Å more in the larger cell). It leaves out the energy to form the defect, and any trapping at others.", "method": "Plane-wave PAW DFT in our DFT code, on the host's r²SCAN lattice, with the supercell fixed and all atoms free. Forms were relaxed from many starts and joined by climbing-image elastic bands, in r²SCAN at 420 eV, in 80 sites with one mean-value k-point. The search then went on from its low forms and hops in 320 sites with the Γ point. In all it took 206 relaxations and 154 bands in r²SCAN. r²SCAN's barrier is from single points on the deciding structures, at 520 eV with one mean-value k-point. HSE06's adds to each of those the change from r²SCAN to HSE06 in the 80-site cell, where both relaxed the forms and the bands. HSE06 had no search of its own. The barrier has no spin polarisation. Single points at 420 eV, with the searches' k-points, then tested the lowest form and the highest saddle against r²SCAN's triplet and, if that lay under 2.5 eV above, against a start with opposite spins. Warnings about magnetism can come from those. A charged cell has a uniform background, and no correction, which would nearly cancel in a barrier. There is no zero-point, thermal, spin–orbit or added dispersion term.", "known_errors": "Against measured barriers of interstitials, r²SCAN missed 13 in covalent semiconductors, mostly silicon, by 0.11 eV on average (at worst 0.75 too low); 5 of H, Li and He in TiO₂, SnO₂ and In₂O₃ by 0.42 eV on average (at worst 1.15 too low); and 10 loosely measured ones, most in nitrides, by 0.43 eV on average (at worst 1.15 too low). HSE06 did about as well. None was of a halogen or in HfO₂, ZrO₂ or Al₂O₃, and a measured barrier can include trapping or be along a harder direction. The search can miss a lower form or path. A second one, with other random starts and twice the effort, moved 3 of 97 barriers by over 0.1 eV. VASP, on the same structures, came within 0.02 eV of 18 r²SCAN barriers of closed-shell defects in hosts with a gap, on average, and 0.11 at worst.", "doubts": ["Some of these results are doubtful; see the notes after them."], "migration_barrier_eV": {"r2SCAN": 1.24, "HSE06": 1.13}, "r2SCAN_barrier_is_for_travel": "in all three dimensions", "directions": {"about": "These are r²SCAN's as relaxed, and those by extent count from form A. Directions and planes are in the conventional cell, and stand for their equivalents, which together may span more dimensions than one path does. All but the lowest had a lighter search, and so are upper bounds.", "r2SCAN_barriers_by_extent_of_travel_eV": {"in all three dimensions": 1.24}}, "path": {"about": "Structures and energies here are r²SCAN's as relaxed, before the final single points, and energies count from form A. A letter stands for all of a form's copies by symmetry, and a hop may be taken either way. Up to five of the lowest forms are listed, with those on the path. Other atoms than those named may lie well off their sites.", "forms": {"A": {"r2SCAN_energy_eV": 0.0, "is": "Br 0.5 Å from a site of O, with a displaced O atom 3.0 Å from it. Nearest to the guest are 2 Al at 2.45 to 2.50 Å, 2 Y at 2.74 to 2.76 Å, 9 O at 2.83 to 3.02 Å and 1 Al at 2.94 Å."}, "B": {"r2SCAN_energy_eV": 0.0, "is": "Br 0.4 Å from a site of O, with a displaced O atom 2.9 Å from it. Nearest to the guest are 2 Al at 2.30 to 2.43 Å, 2 Y at 2.72 to 2.77 Å and 1 O at 2.84 Å."}, "C": {"r2SCAN_energy_eV": 0.04, "is": "Br 0.5 Å from a site of O, with a displaced O atom 2.6 Å from it. Nearest to the guest are 2 Al at 2.36 to 2.40 Å, 5 O at 2.61 to 2.82 Å and 2 Y at 2.62 to 2.75 Å."}, "D": {"r2SCAN_energy_eV": 0.41, "is": "Br 0.3 Å from a site of O, with a displaced O atom 4.6 Å from it. Nearest to the guest are 2 Al at 2.31 to 2.38 Å, 2 Y at 2.71 to 2.73 Å and 4 O at 2.77 to 2.84 Å."}, "E": {"r2SCAN_energy_eV": 0.8, "is": "Br on a site of O, with a displaced O atom 3.2 Å from it. Nearest to the guest are 2 Al at 2.30 to 2.36 Å, 2 Y at 2.71 to 2.73 Å and 2 O at 2.72 to 2.84 Å."}, "F": {"r2SCAN_energy_eV": 0.9, "is": "Br between the sites, with a displaced O atom 2.6 Å from it. Nearest to the guest are 2 Al at 2.31 Å, 4 O at 2.51 to 2.58 Å, 1 Al at 2.67 Å and 1 Y at 2.81 Å."}}, "hops": [{"hop": 1, "between": ["C", "F"], "largest_moves": "Br by 1.9 Å, O by 1.9 Å and O by 1.4 Å", "r2SCAN_energies_along_it_eV": [0.04, 0.31, 0.65, 0.82, 0.94, 1.15, 1.03, 0.9]}, {"hop": 2, "between": ["F", "D"], "largest_moves": "O by 1.6 Å, O by 1.5 Å and Br by 1.2 Å", "r2SCAN_energies_along_it_eV": [0.9, 0.96, 1.04, 1.04, 0.96, 0.75, 0.58, 0.41]}, {"hop": 3, "between": ["C", "D"], "largest_moves": "O by 1.7 Å, O by 1.6 Å and O by 1.4 Å", "r2SCAN_energies_along_it_eV": [0.04, 0.22, 0.52, 0.74, 0.83, 0.74, 0.53, 0.41]}, {"hop": 4, "between": ["C", "F"], "largest_moves": "Br by 1.7 Å, O by 1.7 Å and O by 1.3 Å", "r2SCAN_energies_along_it_eV": [0.04, 0.41, 1.01, 1.24, 1.09, 0.97, 0.9], "is_the_highest": true}], "a_sequence_of_hops_that_repeats": [1, 2, 3, 4, 2, 3], "at_the_highest_saddle": "Nearest to the guest are 1 Al at 2.29 Å, 5 O at 2.53 to 2.83 Å, 1 Y at 2.61 Å and 2 Al at 2.77 to 2.85 Å.", "r2SCAN_top_of_the_lowest_path_found_that_passes_through_A_as_relaxed_eV": 1.46}, "r2SCAN_as_relaxed_by_sites_in_the_supercell_eV": {"80": 1.35, "320": 1.24, "80, for the larger cell's form and saddle": 0.95}, "structures": {"about": "The cells are the host's r²SCAN ones. The atoms are those within 4.5 Å of the guest, in Å from it, as r²SCAN relaxed them. The saddle needn't lie beside the lowest form.", "space_group": "Ia-3d (230)", "conventional_cell_ang": [[12.009, 0.0, 0.0], [0.0, 12.009, 0.0], [0.0, 0.0, 12.009]], "supercell_ang": [[12.009, 12.009, 0.0], [12.009, -12.009, 0.0], [-12.009, 0.0, -12.009]], "lowest_form": ["Br 0.00 0.00 0.00", "Al 0.90 0.81 -2.13", "Al -1.05 1.34 1.83", "Y 2.35 0.74 1.20", "Y 0.94 -2.54 -0.54", "O -1.93 -0.18 2.06", "O -1.94 2.05 0.49", "O -0.96 0.52 -2.67", "O 0.56 1.46 2.45", "Al -2.05 -0.82 -1.94", "O -0.67 -1.98 -2.10", "O -2.29 -1.82 -0.47", "O 1.58 -0.96 -2.34", "O 0.24 2.55 -1.56", "O 2.05 -1.68 1.46", "O 2.58 1.15 -1.27", "O -0.44 -2.85 1.40", "Al 0.78 -2.23 2.56", "Al -2.32 -2.37 1.18", "O -3.37 0.41 -1.36", "Y -2.20 2.23 -1.91", "O 2.04 3.14 0.75", "Al 0.82 3.74 -0.38", "O 0.23 -1.03 3.74", "Y -3.73 0.63 0.99", "Al 0.65 -2.21 -3.32", "O 4.18 -0.47 0.51", "O 1.23 1.44 -3.79", "O 3.26 -2.68 -0.68", "Y 3.79 -0.76 -1.89", "Al 0.85 0.75 4.18", "O -0.40 4.32 0.78", "O 2.62 0.37 3.54", "O -1.56 3.04 2.83", "O 0.74 -3.73 -2.38"], "highest_saddle": ["Br 0.00 0.00 0.00", "Al 0.86 0.43 -2.08", "O -1.26 1.64 1.46", "O -0.47 -0.83 -2.35", "O 1.78 1.57 -1.06", "Y -0.91 -1.41 2.00", "O 0.96 0.07 2.50", "Al 0.52 1.94 1.90", "O 1.00 -2.40 1.12", "Al 2.07 -1.07 1.64", "Y 0.64 -2.56 -1.52", "Al -2.38 1.95 0.13", "Al -2.40 -1.06 -1.62", "O 2.02 -0.88 -2.23", "O -2.90 0.67 -1.01", "O -2.61 -1.71 0.43", "O 3.22 -0.51 0.39", "O -0.12 1.71 -2.80", "O -1.78 3.13 -1.03", "Y 0.68 3.38 -1.48", "O 0.31 3.64 1.00", "O 2.34 2.38 1.92", "O -1.82 -2.87 -1.80", "O -2.78 -0.52 2.89", "Al 3.67 -1.13 -1.44", "Y 3.65 1.92 0.02", "O -2.39 -0.32 -3.38", "O 0.00 2.30 3.58", "Y -2.41 1.93 -2.94", "Al -3.84 -1.10 1.57", "O -1.16 -3.62 2.04", "O 3.04 -2.91 -1.03", "Al -0.88 -1.07 -4.18", "O 0.01 -4.45 -0.20", "Y -2.49 1.90 3.18"]}, "notes_on_the_results": {"doubts": ["In r²SCAN a form with the displaced host atom further from the guest, or the host further rearranged, lies up to 0.9 eV below the lowest compact form. It isn't the zero here, so the barrier may be too low by that much, or the defect may break up before it travels."]}, "warnings_in_any_run_including_those_set_aside": {"cutoff_below_recommended": "The cutoff of 420 eV is below the recommended 500 eV.", "changed_orbitals": "An atom's p, d or f electrons moved to other orbitals or atoms between two SCF runs.", "neb_end_point": "The last end point is at least 0.835 eV higher than another geometry on the same side of the energy maximum, so the barrier from this end point is underestimated.", "barrier_in_doubt": "The path is highest at an end point, so it has no barrier, to the accuracy of force_tolerance.", "lost_moment": "An atom or the cell lost its initial magnetic moment."}, "run_times": ["a first look at one charge, with several r²SCAN relaxations side by side, in our DFT code (81 atoms): 207 s on 16 vCPUs (AMD EPYC).", "a stretch of the search, which is many r²SCAN relaxations and elastic bands, in our DFT code, 5 runs (81 to 321 atoms): 2,930 to 6,222 s each on 16 vCPUs (AMD EPYC).", "r²SCAN single point, in our DFT code, 2 runs (81 atoms): 13 to 26 s each on 16 vCPUs (AMD EPYC).", "r²SCAN single point, at the higher cutoff and on the finer mesh, in our DFT code, 5 runs (321 atoms): 62 to 107 s each on 16 vCPUs (AMD EPYC).", "relaxations in r²SCAN and then in HSE06, in our DFT code, 2 runs (81 atoms): 52 to 61 s each on 16 vCPUs (AMD EPYC).", "elastic bands in r²SCAN and then in HSE06, with their ends' relaxations, in our DFT code, 3 runs (81 atoms): 259 to 377 s each on 16 vCPUs (AMD EPYC).", "HSE06 single point, in our DFT code (81 atoms): 39 s on 16 vCPUs (AMD EPYC).", "r²SCAN single points that test a closed shell against spin-polarised states, in our DFT code, 3 runs (81 to 321 atoms): 39 to 239 s each on 16 vCPUs (AMD EPYC)."]}